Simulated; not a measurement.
{"conductor": "TiN (rock salt)", "boundary": "Σ21 (111) twist boundary", "disorientation_deg": 21.8, "series": ["The resistance of grain boundaries in TiN (rock salt): twist on (111)", "The resistance of the Σ21 (111) twist boundary in cubic conductors"], "method": "Landauer transmission at zero bias between two semi-infinite perfect crystals, from plane-wave PAW DFT in our DFT code, in r²SCAN, PBEsol and LAK (the meta-GGA of Lebeda, Aschebrock and Kümmel), all on one structure. The junction's potential comes from a slab of 273 atoms, with about 15 Å or more of each crystal, k-points that span 57 Å or more, Fermi–Dirac occupations at 300 K and no search for lower electronic states. Each crystal's potential comes from a bulk run of its own. The plane waves fade out smoothly around 510 eV in r²SCAN, 480 eV in PBEsol and 570 eV in LAK. The conductance per area, G, is averaged over the electrons' energies at 300 K, with the atoms at rest, and is summed over 371 inequivalent k-points in r²SCAN, which the program refined. With G₁ and G₂ the perfect crystals' ballistic conductances, the specific resistance is 1/G − (1/G₁ + 1/G₂)/2, a formula that takes the arriving electrons' directions to be randomised. 1 fΩ m² is 10⁻¹⁵ Ω m². In r²SCAN, PBEsol and LAK we left out the program's second self-consistent run, at 300 K and on refined k-points.", "structure_found_by": "The clean boundary is flat, ordered and at 0 K. 624 trials on interatomic potentials, ranked by the learned potential PET-MAD, proposed its forms, at the crystal's own composition. r²SCAN relaxed the best in a periodic bicrystal, whose boundaries are about 12 Å apart, and this is the lowest that ended soundly, or the simplest that ties with it. It was then set between two perfect crystals at r²SCAN's lattice, which were held at the offset of that bicrystal's grains, and r²SCAN relaxed the 19 Å between them again, in a slab with about 7 Å or more of each.", "tests": "On 15 ordered grain boundaries in 11 conductors, 25 Å of each crystal in the slab changed the resistance by at most 0.5%. Relaxing a region about 10 Å thicker around each of those boundaries changed its resistance by at most 2%. As a second code, SIESTA with TBtrans repeated 200 of our smaller ordered boundaries in PBEsol, on the same structures and by the same formula. Of those, 95 had a guest, and 183 were drawn at random. It gave no result on 2 more. Our DFT code's whole resistance differed from SIESTA's by a median 1.3%, and by at most 20%.", "lab_check": "We found no usable measurement of the resistance of a boundary or fault in such a compound. On elemental metals' clean boundaries this method missed its lab check, as in earlier studies, since real polycrystals resisted up to several times as much.", "doubts": ["Some of these results are doubtful; see the notes after them."], "results": {"r²SCAN": {"specific_resistance_fOhm_m2": 0.936, "conductance_per_fOhm_m2": 0.5909, "perfect_crystal's_ballistic_conductance_per_fOhm_m2": 1.32, "percent_of_channels_reflected": 55.3, "percent_that_must_reflect_for_want_of_a_channel_at_the_same_wavevector_of_this_cell": 3.0, "program's_estimate_of_the_k_sum's_error_in_the_conductance_percent": 0.5}, "PBEsol": {"specific_resistance_fOhm_m2": 0.913, "conductance_per_fOhm_m2": 0.5987, "perfect_crystal's_ballistic_conductance_per_fOhm_m2": 1.32, "percent_of_channels_reflected": 54.7, "percent_that_must_reflect_for_want_of_a_channel_at_the_same_wavevector_of_this_cell": 2.0, "program's_estimate_of_the_k_sum's_error_in_the_conductance_percent": 0.5}, "LAK": {"specific_resistance_fOhm_m2": 0.947, "conductance_per_fOhm_m2": 0.5874, "perfect_crystal's_ballistic_conductance_per_fOhm_m2": 1.32, "percent_of_channels_reflected": 55.6, "percent_that_must_reflect_for_want_of_a_channel_at_the_same_wavevector_of_this_cell": 3.0, "program's_estimate_of_the_k_sum's_error_in_the_conductance_percent": 0.4}}, "range_across_methods_as_percent_of_their_mean": 3.6, "resistivity_that_one_such_boundary_across_a_line_every_10_nm_would_add_uOhm_cm": {"r²SCAN": 9.36, "PBEsol": 9.13, "LAK": 9.47}, "copper_calculated_likewise": {"boundary": "Σ5 (210)[001] symmetric tilt boundary", "specific_resistance_fOhm_m2": {"r²SCAN": 0.142, "PBEsol": 0.14, "LAK": 0.146}, "this_boundary's_over_that": {"r²SCAN": 6.6, "PBEsol": 6.5, "LAK": 6.5}}, "the_boundary": {"about": "In r²SCAN, for the clean boundary in the periodic bicrystal. A bond joins unlike atoms within 2.64 Å. An atom is disturbed if its neighbours lie, as a root mean square, over a tenth of the shortest bond from their places in either grain.", "lattice_constants_A": [4.232, 4.232, 4.232], "energy_J_m2": 1.785, "excess_volume_A3_per_A2": 0.24, "repeat's_area_A2": 54.3, "the_boundary's_plane_is": "no mirror or glide plane", "disturbed_atoms_per_nm2": 51.6, "net_bonds_missing_per_nm2": 11.1, "shortest_distances_A": {"bicrystal": {"N–N": 2.7, "N–Ti": 1.88, "Ti–Ti": 2.73}, "bulk": {"N–N": 2.99, "N–Ti": 2.12, "Ti–Ti": 2.99}}}, "its_electrons": {"method": "r²SCAN", "percent_reflected_at_0.15_eV_below_the_Fermi_level_at_it_and_0.15_eV_above": [56, 55, 54], "least_and_most_Bader_charge_e": {"between_the_crystals": {"Ti": [1.66, 1.93], "N": [-1.88, -1.65]}, "in_the_lower_crystal": {"Ti": 1.83, "N": -1.83}}}, "structure": {"repeat_in_the_plane_A": [[6.8569, 3.9588, 0.0], [-6.8569, 3.9588, 0.0]], "lower_crystal": {"fills_the_heights_below_A": 3.808, "vectors_A": [[0.9796, -2.8277, 0.0], [2.9387, -0.5655, 0.0], [1.3061, -1.1311, 2.4435]], "atoms_A": [["Ti", 5.388, 4.242, 6.863], ["N", 5.388, 4.242, 10.528]]}, "atoms_between_A": [["Ti", 4.08, 5.375, 4.414], ["Ti", 0.16, 0.847, 4.414], ["Ti", -3.754, 4.246, 4.408], ["Ti", -0.814, 3.676, 4.416], ["Ti", 2.122, 3.107, 4.406], ["Ti", -1.798, 6.504, 4.408], ["Ti", 1.144, 5.94, 4.425], ["N", -4.082, 2.546, 5.645], ["N", -1.142, 1.979, 5.641], ["N", 1.796, 1.413, 5.646], ["N", -2.122, 4.807, 5.643], ["N", 0.818, 4.24, 5.644], ["N", 3.754, 3.677, 5.646], ["N", -0.165, 7.069, 5.646], ["Ti", -2.454, 3.098, 6.846], ["Ti", 5.4, 4.243, 6.853], ["Ti", 0.483, 2.554, 6.855], ["Ti", 3.433, 1.977, 6.866], ["Ti", -0.491, 5.369, 6.858], ["Ti", -5.386, 3.674, 6.86], ["Ti", 2.446, 4.804, 6.864], ["N", -3.758, 4.242, 8.081], ["N", -1.792, 6.508, 8.083], ["N", 0.161, 0.838, 8.086], ["N", 4.075, 5.375, 8.085], ["N", 2.116, 3.108, 8.084], ["N", -0.81, 3.676, 8.089], ["N", 1.146, 5.937, 8.092], ["Ti", -1.142, 1.967, 9.304], ["Ti", -2.127, 4.805, 9.298], ["Ti", 1.774, 1.421, 9.317], ["Ti", -0.172, 7.037, 9.328], ["Ti", 3.748, 3.678, 9.322], ["Ti", -4.092, 2.576, 9.327], ["Ti", 0.857, 4.252, 9.342], ["N", 3.427, 1.996, 10.437], ["N", 5.352, 4.21, 10.547], ["N", 0.505, 2.524, 10.55], ["N", -2.463, 3.15, 10.552], ["N", 2.457, 4.793, 10.565], ["N", -0.463, 5.371, 10.572], ["N", -5.394, 3.678, 10.576], ["Ti", -0.812, 3.671, 11.584], ["Ti", 4.067, 5.41, 11.633], ["Ti", 0.127, 0.772, 11.699], ["Ti", -3.746, 4.33, 11.702], ["Ti", -1.813, 6.486, 11.723], ["Ti", 2.131, 2.995, 11.774], ["Ti", 1.228, 5.944, 11.904], ["N", -0.271, 6.738, 13.121], ["N", -3.279, 6.003, 13.13], ["N", -4.152, 3.059, 13.171], ["N", 1.64, 4.347, 13.245], ["N", 0.8, 1.619, 13.289], ["N", 4.658, 4.856, 13.358], ["N", -1.287, 3.798, 13.404], ["Ti", -0.924, 2.083, 14.381], ["Ti", -5.823, 3.778, 14.382], ["Ti", 0.057, 4.921, 14.407], ["Ti", 2.987, 5.479, 14.42], ["Ti", -2.907, 4.335, 14.44], ["Ti", 4.982, 3.202, 14.454], ["Ti", 2.002, 2.685, 14.483], ["N", 1.358, 6.046, 15.642], ["N", -0.584, 0.39, 15.651], ["N", -1.589, 5.47, 15.658], ["N", -4.52, 4.913, 15.658], ["N", -2.556, 2.643, 15.665], ["N", 0.376, 3.224, 15.669], ["N", 3.338, 3.778, 15.674], ["Ti", -1.247, 3.791, 16.862], ["Ti", -0.271, 6.604, 16.871], ["Ti", 0.718, 1.503, 16.872], ["Ti", 4.624, 4.91, 16.874], ["Ti", -4.198, 3.215, 16.874], ["Ti", -3.208, 6.039, 16.885], ["Ti", 1.696, 4.355, 16.888], ["N", -0.923, 2.085, 18.096], ["N", 2.01, 2.65, 18.099], ["N", -2.882, 4.342, 18.102], ["N", 4.956, 3.213, 18.1], ["N", -5.824, 3.779, 18.101], ["N", 2.999, 5.481, 18.102], ["N", 0.056, 4.911, 18.104], ["Ti", 3.321, 3.778, 19.314], ["Ti", 1.364, 6.044, 19.312], ["Ti", -4.515, 4.917, 19.316], ["Ti", 0.381, 3.211, 19.319], ["Ti", -1.576, 5.478, 19.317], ["Ti", -2.558, 2.648, 19.319], ["Ti", -0.597, 0.385, 19.317], ["N", 1.689, 4.348, 20.539], ["N", 4.627, 4.911, 20.541], ["N", 0.708, 1.517, 20.541], ["N", -3.209, 6.042, 20.542], ["N", -0.27, 6.606, 20.54], ["N", -4.192, 3.216, 20.54], ["N", -1.251, 3.78, 20.54], ["Ti", 4.952, 3.215, 21.772], ["Ti", -5.825, 3.781, 21.774], ["Ti", -2.883, 4.343, 21.771], ["Ti", 0.055, 4.909, 21.774], ["Ti", 2.996, 5.477, 21.776], ["Ti", -0.924, 2.085, 21.773], ["Ti", 2.014, 2.65, 21.771]], "upper_crystal": {"fills_the_heights_above_A": 22.372, "vectors_A": [[1.9591, -2.2622, 0.0], [2.9387, 0.5655, 0.0], [1.6326, -0.5655, 2.4435]], "atoms_A": [["Ti", 3.32, 3.78, 19.318], ["N", 3.32, 3.78, 22.983]]}}, "notes_on_the_results": {"doubts": ["In the transmission's longer slab r²SCAN leaves a force of 0.27 eV/Å on a relaxed atom."]}, "run_times": ["r²SCAN relaxation between two leads, in our DFT code (189 atoms): 27 s on one H100.", "r²SCAN transmission in our DFT code, in which at least one calculation stopped for want of memory: 1,620 s on 32 vCPUs (Intel Xeon).", "r²SCAN transmission in our DFT code (273 atoms): 225 s on one H100.", "PBEsol transmission in our DFT code, in which at least one calculation stopped for want of memory (273 atoms): 1,038 s on 32 vCPUs (Intel Xeon).", "PBEsol transmission in our DFT code (273 atoms): 202 s on one H100.", "LAK transmission in our DFT code, in which at least one calculation stopped for want of memory: 1,855 s on 32 vCPUs (Intel Xeon).", "LAK transmission in our DFT code (273 atoms): 262 s on one H100."]}